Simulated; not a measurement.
{"formula": "Na2MgMnO4", "space_group": "P2/m", "property": "altermagnetism and spin splitting", "method": {"name": "r²SCAN+U (U = 1.7 eV on Mn)", "program": "dft", "known_error": "Its classing of a given order agreed with a second analysis for all 137 antiferromagnets in our tests, so it is as sure as the calculated order and structure."}, "notes": ["The remaining notes are on the crystal's structure and ground state.", "In our tests on oxides, the gap in r²SCAN with a U missed measured ones by 0.5 eV on average, and was about as often too wide as too narrow.", "r²SCAN+U can choose the wrong magnetic order, or give one to a crystal that really has none."], "structure": {"cell": {"a": 5.162, "b": 2.962, "c": 5.553, "beta": 107.83}, "sites": [["Na", "1a", 0, 0, 0], ["Na", "1e", 0.5, 0.5, 0], ["Mg", "1f", 0, 0.5, 0.5], ["Mn", "1g", 0.5, 0, 0.5], ["O", "2m", 0.2543, 0, 0.6971], ["O", "2n", 0.2858, 0.5, 0.3039]], "relaxed_in": "r²SCAN+U (U = 1.7 eV on Mn)", "starting_structure": "a calculated one, made by putting other elements into a structure from the Materials Project or the Crystallography Open Database and relaxing it with the learned potential PET-OMat"}, "values": {"is_altermagnet": false, "largest_spin_moment_within_a_sphere_μB": 2.68}, "ground_state": {"method": "r²SCAN+U", "program": "dft", "energy_above_hull_meV_per_atom": 0, "magnetic_order": "antiferromagnetic"}, "notes_on_the_results": {"notes": ["In the calculated order, spins are parallel out to 2.96 Å, and opposed in all of the Mn–Mn pairs at 5.16 Å and in all at 5.55 Å. The real crystal's pattern can be another.", "It isn't an altermagnet, since a translation takes one spin's atoms to the other's, which makes the two spins' bands the same at every k-point. None of the orders that were searched is one."]}}